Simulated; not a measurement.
{"formula": "BaZrO3", "space_group": "I4/mcm", "property": "lattice thermal conductivity", "of": {"temperature_K": 300}, "method": {"name": "the phonons' Boltzmann equation by relaxation times, with three-phonon and isotope scattering, and wave-like tunnelling between branches, on forces from r²SCAN", "program": "The DFT code and phono3py 4.13, with our own scripts for the force constants", "known_error": "In our tests near 300 K, some in PBEsol, crystals that were too anharmonic for this method or had imaginary modes came out at 0.3 to 4 times the measured value."}, "notes": ["The remaining notes are on the crystal's structure and ground state.", "The gap in r²SCAN is typically 20 to 30% too narrow, by our tests."], "caution": "Some of these results are doubtful; see the notes after them.", "structure": {"cell": {"a": 5.946, "c": 8.412}, "sites": [["Ba", "4b", 0, 0.5, 0.25], ["Zr", "4c", 0, 0, 0], ["O", "4a", 0, 0, 0.25], ["O", "8h", 0.2429, 0.7429, 0]], "relaxed_in": "r²SCAN", "starting_structure": "a calculated one from the Materials Project"}, "values": {"conductivity_W_per_m_K": null}, "measured": ["The measured thermal conductivity of the lattice is 7.5 W/(m K), at 300 K, by the flash method, on a single crystal, for the crystal whose published structure has space group Pm-3m (Tachibana et al., Applied Physics Express, 2024).", "Defects scatter too, so a real sample's value tends to lie below a perfect crystal's."], "ground_state": {"method": "r²SCAN", "program": "dft", "energy_above_hull_meV_per_atom": 0, "magnetic_order": "none"}, "notes_on_the_results": {"notes": ["The conductivity isn't settled, since the fitted force constants give imaginary phonons, among them one of 26i cm⁻¹ at Γ, with 100% of its kinetic energy on O, so the crystal may be unstable at 0 K in this method, though the error from the fit or the k-points can be as large in a soft mode.", "With the imaginary modes simply left out, phono3py gives 4.9 W/(m K) at 300 K, as a mean over directions, with principal values from 4.9 to 5.0. That is by relaxation times and tunnelling, and without four-phonon scattering. It may be far off, and counts as no value. In our test in DFT, five real crystals with modes of up to 110i cm⁻¹ came out at 0.3 to 1.9 times their measured conductivities.", "In its harmonic spectrum, by frozen waves, a mode at Γ or on the zone's boundary is too soft, beside the calculation's noise, to be sure of its frequency or that it's real."]}, "run_times": {"this_property": ["Drawing of randomly displaced supercells: 1 s on 4 vCPUs (AMD EPYC).", "r²SCAN single point, 76 runs: from 7 s (30 atoms, 4 k-points) to 19 s (40 atoms, 2×2×2 k-mesh) on 4 vCPUs (AMD EPYC), summing to 17 min.", "r²SCAN single point, 10 runs (50 atoms): from 7 s (2×2×2 k-mesh) to 13 s (9 k-points) on 16 vCPUs (AMD EPYC), summing to 90 s.", "r²SCAN DFPT permittivity and Born charges with their ground state (10 atoms, 75 k-points, 75-point k-mesh for the density and further k-points of its own for the field's response): 11 s on 4 vCPUs (AMD EPYC).", "phono3py, harmonic phonons, after a fit of force constants to given forces (10 atoms, 810 q-points): 11 s on 16 vCPUs (Intel Xeon).", "phono3py, phonon Boltzmann transport by relaxation times with three-phonon scattering, after a fit of force constants to given forces (10 atoms, 810 q-points): 79 s on 16 vCPUs (AMD EPYC).", "Together these used 2.0 vCPU-hours."]}}